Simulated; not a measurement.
{"formula": "PdGeO4", "space_group": "C2/m", "property": "point defect", "of": {"defect": "F on O's site", "site": ["O", "4i", 0.1097, 0, 0.3792]}, "method": {"name": "HSE06 supercell at one k-point, with the atoms held where r²SCAN+rVV10 left them after a search in PBEsol, and corrected for its size", "program": "VASP 6.6.1, with our DFT code for the band gap and the permittivities, and pydefect 0.10.1 for the correction"}, "notes": ["Charges from +1 to −1 were calculated, in a supercell of 72 atoms whose images lie 9.9 Å apart. There, at one mean-value k-point, away from Γ, VASP relaxed twelve defect structures with PBEsol, and then, with r²SCAN+rVV10, the best at each charge that the defect held. A relaxation stops, often at its first step in the second functional, once it is predicted to gain under 4 meV more in the first or 8 meV in the second, and that gain is counted. One that runs out of steps may have up to 50 meV left. The size correction (after Kumagai and Oba) uses a static permittivity of 3.7 to 14.9 by axis. Of two sites it is on the one that is lowest at a charge of +1, by 0.48 eV in PBEsol. Its other charges were started only there, and on another site its levels may differ.", "Only the nearest neighbours are listed, so longer bonds may be left out.", "In such a compound of Pd, HSE06's gap may be too wide as well as too narrow, and the levels' depths err with it.", "The remaining notes are on the crystal's structure and ground state.", "In our tests on compounds of Rh, Ir, Pd, Pt or Au with oxygen or a halogen, the gap in r²SCAN+rVV10 was typically 30 to 50% narrower than HSE06's, which may itself be too wide."], "caution": "Some of these results are doubtful; see the notes after them.", "structure": {"cell": {"a": 8.943, "b": 2.937, "c": 5.132, "beta": 101}, "sites": [["Pd", "2a", 0, 0, 0], ["Ge", "2d", 0, 0.5, 0.5], ["O", "4i", 0.1097, 0, 0.3792], ["O", "4i", 0.3891, 0, 0.1441]], "relaxed_in": "r²SCAN+rVV10", "starting_structure": "a calculated one from the Alexandria database"}, "values": {"host_band_gap_eV": 3.11, "stable_charges": [1, 0], "transition_levels": [{"charges": "+1/0", "above_valence_band_eV": 1.73, "below_conduction_band_eV": 1.38}]}, "ground_state": {"method": "r²SCAN+rVV10", "program": "our DFT code", "energy_above_hull_meV_per_atom": 95, "magnetic_order": "none"}, "notes_on_the_results": {"notes": ["VASP then ran HSE06 on three of the defect's structures and on the perfect cell, with the atoms held. Those are the states that were stable in r²SCAN or might become so, and the hybrid hasn't tested any other charge. The valence-band top is the perfect cell's highest level, moved by r²SCAN's step from its k-point to the true top, and the gap of 3.1 eV is HSE06's by our DFT code.", "As the Fermi level rises through the gap, the defect's charge goes from +1 to 0. (+1/0) lies 1.73 eV above the valence-band top and 1.38 eV below the conduction-band bottom. No negative state was found to be stable in the gap (though the crossing (0/−1) lies only 0.23 eV inside the conduction band).", "Counting from the valence-band top, the study from r²SCAN+rVV10's energies, in the same gap, has (+1/0) at 2.03 eV.", "At a charge of +1, it has 1 Pd at 2.06 Å and 2 Ge at 2.13 Å, where O had 2 Ge at 1.93 Å and 1 Pd at 2.01 Å. At a charge of 0, with one unpaired electron and 60% of the atoms' spin on one Pd, it has 2 Ge at 2.04 Å, 1 Pd at 2.31 Å and 1 O at 2.48 Å, where O had 2 Ge at 1.93 Å, 1 Pd at 2.01 Å and 1 O at 2.51 Å, and lies 0.3 Å off the site.", "At a charge of −1, HSE06 leaves a force of 1.2 eV/Å, net of any in the perfect cell, on an atom of a localised state that misses being stable by 0.23 eV, so that state might gain up to some tenths of an eV by relaxing."], "on_the_method": {"known_error": "Twenty donors' levels were 0.13 eV from measured ones on average, but the eight deeper than 0.1 eV were 0.3 off and the worst 1.2."}}, "run_times": {"this_property": ["Our DFT code, r²SCAN single point, 2 runs (6 atoms): 5 s (128 k-points) and 9 s (648 k-points) on 4 vCPUs (AMD EPYC).", "Our DFT code, r²SCAN single point with band energies, 3 runs (6 atoms, 128 k-points): from 6 s (bands at 45 k-points) to 8 s (bands at 235 k-points) on 4 vCPUs (AMD EPYC), summing to 20 s.", "Our DFT code, HSE06 single point with band energies (6 atoms, 128 k-points, bands at 4 k-points): 43 s on 16 vCPUs (AMD EPYC).", "Our DFT code, r²SCAN single point with band energies (6 atoms, 288 k-points, bands at 4 k-points): 7 s on 4 vCPUs (AMD EPYC).", "Our DFT code, r²SCAN DFPT Γ-point phonons, permittivity and Born charges with their ground state (6 atoms, 240 k-points, further k-points of its own for the field's response): 17 s on 16 vCPUs (AMD EPYC).", "pydefect, finite-size charge corrections, 13 runs: 2 to 4 s each on 4 vCPUs, summing to 31 s.", "Its runs, timed or not, include those on the perfect crystal, and the semilocal search for the defect's structures."]}}